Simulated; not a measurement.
{"material": "Pt(001) on TaN(10−10) (tungsten carbide structure)", "family": "metal films on ceramics with which they would react", "design": {"metal": "Pt(001)", "substrate": "theta-TaN(10-10)"}, "interface": "Pt(001) on TaN(10−10) (tungsten carbide structure)", "metal_structure": "fcc", "model": "A clean film on a clean face, at 0 K. It is strained to a common cell with at least six of its atoms to a layer, and never to a smaller one or a multiple of that, even where the two lattices match, so it usually meets the face at many different sites. The work of adhesion is the work to part them, or twice the metal's surface energy if that is less. The contact angle follows from it by the Young–Dupré equation.", "method": "r²SCAN+rVV10 with PAW at 450 eV, in the DFT code. The learned potential PET-MAD searched for the face's reconstruction and the film's placing, and DFT relaxed the lowest that it found, with the ceramic's lower half held and the film's outer layers rigid. There is no dipole correction. Each material's crystal and surface energy, and an insulator's band edges, were calculated once beforehand, and aren't among this design's timed runs.", "check_against_measurements": {"summary": "This method failed its check. On 45 pairs that would react, changes in the work of adhesion were 1.3 J/m² from those of liquid drops, mostly read at second hand, where 0.45 was allowed and predicting none gives 0.94. Under half of the large changes had the right sign. The drops' works were divided by 0.78, for temperature. A real drop lies on the products of its reaction, while this film lies on the unreacted crystal. The angle was not scored, and the height and any barrier are unchecked.", "properties": {}}, "work_of_adhesion_J_per_m2": 2.66, "work_to_part_J_per_m2": 2.66, "work_to_part_before_sides_relax_J_per_m2": 2.96, "work_to_part_by_PET_MAD_J_per_m2": 1.49, "given_back_as_sides_relax_J_per_m2": {"film": 0.24, "ceramic": 0.07}, "contact_angle_degrees": 86, "metal_surface_energy_J_per_m2": 2.5, "ceramic_surface_energy_mean_of_both_faces_J_per_m2": 2.44, "first_layer_above_highest_ceramic_atom_angstrom": 1.95, "first_layer_to_nearest_ceramic_atom": {"Pt–Ta": {"least_angstrom": 2.78, "mean_angstrom": 2.91, "film_atoms": 10, "film_atoms_near_the_least": 9, "near_means_within_angstrom": 0.35}, "Pt–N": {"least_angstrom": 2.02, "mean_angstrom": 2.2, "film_atoms": 10, "film_atoms_near_the_least": 9, "near_means_within_angstrom": 0.35}}, "in_the_top_angstrom_of_a_cell_of_the_bare_face": "1 N and 1 Ta", "area_angstrom2": 75.9, "film_principal_strains": [0.0013, -0.0157], "angle_as_laid_between_film_shortest_in_plane_bond_and_face_shortest_repeat_degrees": 18.7, "k_mesh": [3, 3, 1], "crystals": ["TaN is indexed in P-6m2, with a = 2.930 Å, c = 2.880 Å, as DFT relaxed it. It started from the Crystallography Open Database's entry 1538016, which PET-MAD relaxed first."], "structure_relaxed_by_PET_MAD": {"cell_angstrom": [[0.0, 8.64, 0.0], [-8.789, 0.0, 0.0], [0.0, 0.0, 27.602]], "elements": ["Ta", "Ta", "Ta", "Ta", "Ta", "Ta", "Ta", "Ta", "Ta", "N", "N", "N", "N", "N", "N", "N", "N", "N", "Ta", "Ta", "Ta", "Ta", "Ta", "Ta", "Ta", "Ta", "Ta", "N", "N", "N", "N", "N", "N", "N", "N", "N", "Ta", "Ta", "Ta", "Ta", "Ta", "Ta", "Ta", "Ta", "Ta", "N", "N", "N", "N", "N", "N", "N", "N", "N", "Ta", "Ta", "Ta", "Ta", "Ta", "Ta", "Ta", "Ta", "Ta", "N", "N", "N", "N", "N", "N", "N", "N", "N", "Pt", "Pt", "Pt", "Pt", "Pt", "Pt", "Pt", "Pt", "Pt", "Pt", "Pt", "Pt", "Pt", "Pt", "Pt", "Pt", "Pt", "Pt", "Pt", "Pt", "Pt", "Pt", "Pt", "Pt", "Pt", "Pt", "Pt", "Pt", "Pt", "Pt", "Pt", "Pt", "Pt", "Pt", "Pt", "Pt", "Pt", "Pt", "Pt", "Pt"], "positions_angstrom": [[-1.488, 7.183, 5.958], [-4.418, 7.183, 5.958], [-7.348, 7.183, 5.958], [-1.488, 1.423, 5.958], [-4.418, 1.423, 5.958], [-7.348, 1.423, 5.958], [-1.488, 4.303, 5.958], [-4.418, 4.303, 5.958], [-7.348, 4.303, 5.958], [-0.025, 8.622, 5.5], [-2.955, 8.622, 5.5], [-5.885, 8.622, 5.5], [-0.025, 2.862, 5.5], [-2.955, 2.862, 5.5], [-5.885, 2.862, 5.5], [-0.025, 5.742, 5.5], [-2.955, 5.742, 5.5], [-5.885, 5.742, 5.5], [-8.789, 8.639, 8.303], [-2.93, 8.639, 8.303], [-5.859, 8.639, 8.303], [-8.789, 2.879, 8.303], [-2.93, 2.879, 8.303], [-5.859, 2.879, 8.303], [-8.789, 5.759, 8.303], [-2.93, 5.759, 8.303], [-5.859, 5.759, 8.303], [-1.465, 1.44, 9.175], [-4.395, 1.44, 9.175], [-7.324, 1.44, 9.175], [-1.465, 4.32, 9.175], [-4.395, 4.32, 9.175], [-7.324, 4.32, 9.175], [-1.465, 7.2, 9.175], [-4.395, 7.2, 9.175], [-7.324, 7.2, 9.175], [-1.47, -0.001, 10.856], [-4.4, -0.004, 10.858], [-7.331, 0.005, 10.858], [-1.463, 2.88, 10.859], [-4.394, 2.875, 10.87], [-7.322, 2.886, 10.869], [-1.457, 5.761, 10.856], [-4.385, 5.756, 10.858], [-7.316, 5.765, 10.857], [-8.794, 1.447, 11.698], [-2.937, 1.422, 11.695], [-5.867, 1.438, 11.715], [-8.776, 4.335, 11.696], [-2.919, 4.31, 11.698], [-5.847, 4.32, 11.715], [-8.785, 7.208, 11.69], [-2.927, 7.19, 11.689], [-5.857, 7.199, 11.697], [-8.797, 8.665, 13.442], [-2.947, 8.629, 13.439], [-5.884, 8.643, 13.446], [-8.791, 2.905, 13.439], [-2.925, 2.858, 13.439], [-5.858, 2.881, 13.502], [-8.769, 5.775, 13.438], [-2.92, 5.738, 13.443], [-5.835, 5.76, 13.446], [-1.507, 1.431, 14.065], [-4.44, 1.374, 14.107], [-7.39, 1.496, 14.107], [-1.419, 4.331, 14.064], [-4.326, 4.266, 14.105], [-7.276, 4.387, 14.106], [-1.463, 7.201, 14.02], [-4.381, 7.155, 14.057], [-7.334, 7.25, 14.061], [-5.86, 11.523, 16.353], [-4.865, 9.12, 16.025], [-4.188, 6.511, 16.029], [-3.428, 12.519, 16.017], [-8.298, 10.542, 16.02], [-7.553, 7.9, 16.034], [-6.861, 5.286, 16.022], [-2.181, 9.91, 16.028], [-10.269, 7.216, 16.062], [-9.548, 13.163, 16.028], [-5.002, 13.319, 18.168], [-4.015, 10.688, 18.156], [-3.182, 8.104, 18.12], [-2.388, 5.498, 18.116], [-7.688, 12.349, 18.162], [-6.712, 9.719, 18.167], [-5.862, 7.197, 18.082], [-10.244, 11.52, 18.106], [-9.33, 8.893, 18.113], [-8.539, 6.284, 18.116], [-5.852, 11.516, 20.139], [-4.973, 8.924, 20.139], [-4.094, 6.332, 20.139], [-3.215, 12.38, 20.139], [-8.489, 10.652, 20.139], [-7.61, 8.06, 20.139], [-6.731, 5.468, 20.139], [-2.336, 9.788, 20.139], [-10.246, 7.196, 20.139], [-9.368, 13.244, 20.139], [-4.973, 13.244, 22.102], [-4.094, 10.652, 22.102], [-3.215, 8.06, 22.102], [-2.336, 5.468, 22.102], [-7.61, 12.38, 22.102], [-6.731, 9.788, 22.102], [-5.852, 7.196, 22.102], [-10.246, 11.516, 22.102], [-9.368, 8.924, 22.102], [-8.489, 6.332, 22.102]]}, "structure_relaxed_by_DFT": {"cell_angstrom": [[0.0, 8.64, 0.0], [-8.789, 0.0, 0.0], [0.0, 0.0, 27.602]], "elements": ["Ta", "Ta", "Ta", "Ta", "Ta", "Ta", "Ta", "Ta", "Ta", "N", "N", "N", "N", "N", "N", "N", "N", "N", "Ta", "Ta", "Ta", "Ta", "Ta", "Ta", "Ta", "Ta", "Ta", "N", "N", "N", "N", "N", "N", "N", "N", "N", "Ta", "Ta", "Ta", "Ta", "Ta", "Ta", "Ta", "Ta", "Ta", "N", "N", "N", "N", "N", "N", "N", "N", "N", "Ta", "Ta", "Ta", "Ta", "Ta", "Ta", "Ta", "Ta", "Ta", "N", "N", "N", "N", "N", "N", "N", "N", "N", "Pt", "Pt", "Pt", "Pt", "Pt", "Pt", "Pt", "Pt", "Pt", "Pt", "Pt", "Pt", "Pt", "Pt", "Pt", "Pt", "Pt", "Pt", "Pt", "Pt", "Pt", "Pt", "Pt", "Pt", "Pt", "Pt", "Pt", "Pt", "Pt", "Pt", "Pt", "Pt", "Pt", "Pt", "Pt", "Pt", "Pt", "Pt", "Pt", "Pt"], "positions_angstrom": [[-1.488, 7.183, 5.958], [-4.418, 7.183, 5.958], [-7.348, 7.183, 5.958], [-1.488, 1.423, 5.958], [-4.418, 1.423, 5.958], [-7.348, 1.423, 5.958], [-1.488, 4.303, 5.958], [-4.418, 4.303, 5.958], [-7.348, 4.303, 5.958], [-0.025, 8.622, 5.5], [-2.955, 8.622, 5.5], [-5.885, 8.622, 5.5], [-0.025, 2.862, 5.5], [-2.955, 2.862, 5.5], [-5.885, 2.862, 5.5], [-0.025, 5.742, 5.5], [-2.955, 5.742, 5.5], [-5.885, 5.742, 5.5], [-8.789, 8.639, 8.303], [-2.93, 8.639, 8.303], [-5.859, 8.639, 8.303], [-8.789, 2.879, 8.303], [-2.93, 2.879, 8.303], [-5.859, 2.879, 8.303], [-8.789, 5.759, 8.303], [-2.93, 5.759, 8.303], [-5.859, 5.759, 8.303], [-1.465, 1.44, 9.175], [-4.395, 1.44, 9.175], [-7.324, 1.44, 9.175], [-1.465, 4.32, 9.175], [-4.395, 4.32, 9.175], [-7.324, 4.32, 9.175], [-1.465, 7.2, 9.175], [-4.395, 7.2, 9.175], [-7.324, 7.2, 9.175], [-1.47, -0.001, 10.852], [-4.4, -0.003, 10.855], [-7.331, 0.004, 10.855], [-1.464, 2.88, 10.859], [-4.397, 2.876, 10.87], [-7.32, 2.884, 10.87], [-1.458, 5.761, 10.852], [-4.386, 5.756, 10.856], [-7.317, 5.764, 10.856], [-8.796, 1.446, 11.702], [-2.94, 1.422, 11.699], [-5.87, 1.438, 11.721], [-8.777, 4.338, 11.699], [-2.921, 4.314, 11.702], [-5.846, 4.322, 11.721], [-8.788, 7.209, 11.695], [-2.929, 7.192, 11.695], [-5.858, 7.201, 11.706], [-8.796, 8.656, 13.418], [-2.943, 8.631, 13.414], [-5.876, 8.64, 13.423], [-8.791, 2.898, 13.428], [-2.925, 2.863, 13.428], [-5.858, 2.881, 13.491], [-8.776, 5.769, 13.414], [-2.922, 5.745, 13.417], [-5.84, 5.76, 13.424], [-1.506, 1.429, 14.045], [-4.434, 1.371, 14.072], [-7.39, 1.484, 14.074], [-1.42, 4.332, 14.047], [-4.325, 4.275, 14.079], [-7.281, 4.39, 14.074], [-1.464, 7.2, 14.014], [-4.379, 7.152, 14.049], [-7.337, 7.247, 14.042], [-5.857, 11.515, 16.308], [-4.878, 9.114, 15.979], [-4.11, 6.493, 16.008], [-3.413, 12.459, 15.991], [-8.293, 10.56, 15.985], [-7.546, 7.904, 16.001], [-6.814, 5.283, 15.984], [-2.18, 9.829, 16.005], [-10.219, 7.189, 16.038], [-9.521, 13.177, 16.005], [-4.996, 13.312, 18.123], [-4.032, 10.678, 18.12], [-3.192, 8.115, 18.075], [-2.388, 5.497, 18.07], [-7.698, 12.361, 18.112], [-6.723, 9.719, 18.12], [-5.85, 7.197, 18.012], [-10.261, 11.52, 18.028], [-9.331, 8.911, 18.076], [-8.52, 6.297, 18.076], [-5.861, 11.522, 20.062], [-4.982, 8.93, 20.062], [-4.104, 6.338, 20.062], [-3.224, 12.386, 20.062], [-8.498, 10.658, 20.062], [-7.619, 8.066, 20.062], [-6.74, 5.474, 20.062], [-2.346, 9.794, 20.062], [-10.256, 7.202, 20.062], [-9.377, 13.25, 20.062], [-4.982, 13.25, 22.025], [-4.103, 10.658, 22.025], [-3.224, 8.066, 22.025], [-2.346, 5.474, 22.025], [-7.619, 12.386, 22.025], [-6.74, 9.794, 22.025], [-5.861, 7.202, 22.025], [-10.256, 11.522, 22.025], [-9.377, 8.93, 22.025], [-8.498, 6.338, 22.025]]}, "notes_on_the_results": {"warnings": ["By PET-MAD's energies of known phases, these two would react, by 0.19 eV an atom. This is their contact before any new phase has grown."]}, "run_times": ["search of a film's placings with PET-MAD (112 atoms): 56 s on 16 vCPUs (AMD EPYC).", "r²SCAN+rVV10 relaxation of a slab, 5 runs (40 to 112 atoms): 40 to 475 s each on 16 vCPUs (Intel Xeon)."]}